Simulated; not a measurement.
{"property": "migration barrier of a dopant or an impurity", "host": "ZnTe", "host_structure": "zinc-blende", "guest": "Mn", "defect": "interstitial Mn", "charge": 1, "unpaired_electrons": 4, "choice_of_charge": "A rough first look in r²SCAN tried the charges +3, +2, +1 and 0, and set aside +3, for which it had no lowest form that held its carriers. This one was taken as the lowest of the rest over part of the gap. It needn't be the stable one at a given Fermi level.", "definition": "The highest point of the lowest path that was found on which the guest can travel without end in at least one direction, counted from the defect's lowest form (a form is a relaxed local minimum), at a fixed charge and spin. As for diffusion in equilibrium, the path needn't pass through that form, though a guest that starts there has to get out of it first. The guest may take a host atom's site while that atom stays beside it (within 3.3 Å for the lowest form, unless the path has a lower one, and about 4.7 Å on the way, or 0.3 Å more in the larger cell). It leaves out the energy to form the defect, and any trapping at others.", "method": "Plane-wave PAW DFT in our DFT code, on the host's r²SCAN lattice, with the supercell fixed and all atoms free. Forms were relaxed from many starts and joined by climbing-image elastic bands, in r²SCAN at 420 eV, in 64 sites with 2×2×2 k-points. The search then went on from its low forms and hops in 128 sites with one mean-value k-point. In all it took 146 relaxations and 79 bands in r²SCAN. r²SCAN's barrier is from single points on the deciding structures, at 520 eV with 2×2×2 k-points. HSE06's adds to each of those the change from r²SCAN to HSE06 in the 64-site cell, where both relaxed the forms and the bands. HSE06 had no search of its own. The number of unpaired electrons was held, and a path on which it changes could be lower. A charged cell has a uniform background, and no correction, which would nearly cancel in a barrier. There is no zero-point, thermal, spin–orbit or added dispersion term.", "known_errors": "Against measured barriers of interstitials, r²SCAN missed 13 in covalent semiconductors, mostly silicon, by 0.11 eV on average (at worst 0.75 too low); 5 of H, Li and He in TiO₂, SnO₂ and In₂O₃ by 0.42 eV on average (at worst 1.15 too low); and 10 loosely measured ones, most in nitrides, by 0.43 eV on average (at worst 1.15 too low). HSE06 did about as well. None was of a halogen or in HfO₂, ZrO₂ or Al₂O₃, and a measured barrier can include trapping or be along a harder direction. The search can miss a lower form or path. A second one, with other random starts and twice the effort, moved 3 of 97 barriers by over 0.1 eV. VASP, on the same structures, came within 0.02 eV of 18 r²SCAN barriers of closed-shell defects in hosts with a gap, on average, and 0.11 at worst.", "migration_barrier_eV": {"r2SCAN": 0.41, "HSE06": 0.48}, "r2SCAN_barrier_is_for_travel": "in all three dimensions", "directions": {"about": "These are r²SCAN's as relaxed, and those by extent count from form A. Directions and planes are in the conventional cell, and stand for their equivalents, which together may span more dimensions than one path does. All but the lowest had a lighter search, and so are upper bounds.", "r2SCAN_barriers_by_extent_of_travel_eV": {"in all three dimensions": 0.41}, "if_it_never_rests_on_a_host_site": {"r2SCAN_barrier_eV": 0.17, "from_a_form_whose_r2SCAN_energy_is_eV": 0.24, "which_is": "Mn between the sites. Nearest to the guest are 1 Zn at 2.43 Å, 3 Te at 2.85 to 2.86 Å and 3 Zn at 2.96 to 2.97 Å."}}, "path": {"about": "Structures and energies here are r²SCAN's as relaxed, before the final single points, and energies count from form A. A letter stands for all of a form's copies by symmetry, and a hop may be taken either way. Up to five of the lowest forms are listed, with those on the path. Other atoms than those named may lie well off their sites.", "forms": {"A": {"r2SCAN_energy_eV": 0.0, "is": "Mn on a site of Zn, with a displaced Zn atom 2.5 Å from it. Nearest to the guest are 1 Zn at 2.55 Å and 4 Te at 2.71 to 2.74 Å."}, "B": {"r2SCAN_energy_eV": 0.24, "is": "Mn between the sites. Nearest to the guest are 1 Zn at 2.43 Å, 3 Te at 2.85 to 2.86 Å and 3 Zn at 2.96 to 2.97 Å."}, "C": {"r2SCAN_energy_eV": 0.24, "is": "Mn between the sites. Nearest to the guest are 1 Zn at 2.49 Å, 2 Te at 2.63 Å and 2 Te at 2.94 to 2.95 Å."}, "D": {"r2SCAN_energy_eV": 0.25, "is": "Mn on a site of Zn, with a displaced Zn atom 2.6 Å from it. Nearest to the guest are 1 Zn at 2.58 Å and 4 Te at 2.71 to 2.75 Å."}}, "hops": [{"hop": 1, "between": ["C", "B"], "largest_moves": "Mn by 2.1 Å", "r2SCAN_energies_along_it_eV": [0.27, 0.34, 0.41, 0.36, 0.28, 0.24], "is_the_highest": true}, {"hop": 2, "between": ["B", "B"], "largest_moves": "Mn by 0.8 Å", "r2SCAN_energies_along_it_eV": [0.26, 0.27, 0.3, 0.25, 0.24]}], "a_sequence_of_hops_that_repeats": [1, 1, 2], "at_the_highest_saddle": "Nearest to the guest are 1 Zn at 2.45 Å, 3 Te at 2.66 to 2.80 Å and 2 Zn at 2.83 Å.", "r2SCAN_top_of_the_lowest_path_found_that_passes_through_A_as_relaxed_eV": 0.76}, "other_spins_with_energies_over_this_lowest_form": [{"unpaired_electrons": 6, "lowest_form_eV": {"r2SCAN_in_the_smaller_cell": 0.54}, "top_of_its_path_eV": {"r2SCAN_in_the_smaller_cell": 1.15}}], "r2SCAN_as_relaxed_by_sites_in_the_supercell_eV": {"64": 0.42, "128": 0.41, "64, for the larger cell's form and saddle": 0.42}, "structures": {"about": "The cells are the host's r²SCAN ones. The atoms are those within 4.5 Å of the guest, in Å from it, as r²SCAN relaxed them. The saddle needn't lie beside the lowest form.", "space_group": "F-43m (216)", "conventional_cell_ang": [[6.114, 0.0, 0.0], [0.0, 6.114, 0.0], [0.0, 0.0, 6.114]], "supercell_ang": [[0.0, 12.227, 12.227], [12.227, 0.0, 12.227], [12.227, 12.227, 0.0]], "lowest_form": ["Mn 0.00 0.00 0.00", "Zn -1.49 -1.47 1.46", "Te 1.74 -1.47 1.47", "Te -1.47 -1.48 -1.74", "Te -1.47 1.74 1.48", "Te 1.58 1.58 -1.58", "Zn 0.27 -3.02 3.02", "Zn -3.01 0.26 3.04", "Zn -3.02 -3.04 -0.27", "Zn -2.97 3.22 -0.13", "Zn -2.97 0.13 -3.22", "Zn 0.14 -2.98 -3.22", "Zn 0.14 3.23 2.98", "Zn 3.23 0.13 2.98", "Zn 3.23 -2.98 -0.13", "Zn 0.12 3.13 -3.13", "Zn 3.14 3.13 -0.10", "Zn 3.14 0.10 -3.13"], "highest_saddle": ["Mn 0.00 0.00 0.00", "Zn 2.17 -0.80 0.81", "Te 0.38 -2.47 -0.91", "Te 0.38 0.91 2.47", "Te -2.58 0.76 -0.76", "Zn -1.12 -0.87 -2.45", "Zn -1.12 2.45 0.87", "Te 3.57 0.79 -0.78", "Zn 2.00 2.29 -2.29", "Te 0.46 0.75 -3.82", "Te 0.46 3.82 -0.75", "Zn -1.12 -3.89 0.77", "Zn -1.12 -0.77 3.89", "Te -2.58 -2.29 2.29", "Zn -4.14 -0.78 0.78"]}, "warnings_in_any_run_including_those_set_aside": {"cutoff_below_recommended": "The cutoff of 420 eV is below the recommended 500 eV.", "changed_orbitals": "An atom's p, d or f electrons moved to other orbitals or atoms between two SCF runs.", "neb_electronic_states": "The barrier may be based on energies from two different electronic states.", "neb_end_point": "The last end point is at least 0.008 eV higher than another geometry on the same side of the energy maximum, so the barrier from this end point is underestimated."}, "run_times": ["a first look at one charge, with several r²SCAN relaxations side by side, in our DFT code (65 atoms): 1,949 s on 16 vCPUs (AMD EPYC).", "a stretch of the search, which is many r²SCAN relaxations and elastic bands, in our DFT code, 13 runs (65 to 129 atoms): 2,348 to 7,417 s each on 32 vCPUs (AMD EPYC, Intel Xeon).", "r²SCAN single point, in our DFT code, 6 runs (65 atoms): 84 to 479 s each on 16 vCPUs (AMD EPYC, Intel Xeon).", "r²SCAN single point, at the higher cutoff and on the finer mesh, in our DFT code, 3 runs (129 atoms): 435 to 551 s each on 16 vCPUs (AMD EPYC).", "relaxations in r²SCAN and then in HSE06, in our DFT code (65 atoms): 982 s on 16 vCPUs (AMD EPYC).", "elastic bands in r²SCAN and then in HSE06, with their ends' relaxations, in our DFT code, 3 runs (65 atoms): 2,235 to 5,799 s each on 32 vCPUs (AMD EPYC, Intel Xeon).", "HSE06 single point, in our DFT code (65 atoms): 938 s on 16 vCPUs (AMD EPYC)."]}